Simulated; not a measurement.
{"formula": "Y6Ru2Ag", "space_group": "Immm", "property": "plasma frequency and Fermi velocity", "method": {"name": "r²SCAN", "program": "The DFT code and BoltzTraP2 26.3.1", "known_error": "In our tests on 28 metals, its plasma frequencies missed the measured ones by 13% in the median and were mostly too high, most of all in the magnets Fe and FeSn, at 1.7 and 2.6 times the measured."}, "notes": ["BoltzTraP2 interpolated the bands from 1530 irreducible k-points. The sums over the Fermi surface are at 300 K, without spin–orbit coupling. The plasma frequency is Drude's, unscreened. All electrons are taken to have one mean free path λ, which isn't calculated. Correlations that make electrons heavier are left out."], "structure": {"cell": {"a": 9.396, "b": 9.555, "c": 10.28}, "sites": [["Y", "8l", 0, 0.3042, 0.2412], ["Y", "8m", 0.1826, 0, 0.172], ["Y", "8n", 0.2798, 0.3197, 0], ["Ru", "4g", 0, 0.1774, 0], ["Ru", "4i", 0, 0, 0.3773], ["Ag", "2b", 0, 0.5, 0.5], ["Ag", "2d", 0.5, 0, 0.5]], "relaxed_in": "r²SCAN", "starting_structure": "a calculated one from the Alexandria database"}, "values": {"plasma_frequency_eV": 1.52, "rms_fermi_velocity_1e5_m_per_s": 1.62, "resistivity_times_mean_free_path_1e-16_ohm_m2": 37.8, "lowest_plasma_frequency_eV": 1.23, "highest_plasma_frequency_eV": 1.74, "resistivity_times_mean_free_path_along_best_axis_1e-16_ohm_m2": 30.5, "resistivity_times_mean_free_path_along_worst_axis_1e-16_ohm_m2": 52.7}, "ground_state": {"method": "r²SCAN", "program": "dft", "energy_above_hull_meV_per_atom": 39, "magnetic_order": "none"}, "notes_on_the_results": {"notes": ["The plasma frequency is 1.74 eV along a, 1.55 along c and 1.23 along b, with a root mean square of 1.52. On their own k-mesh, these sums have 0.86 states per eV and atom at the Fermi level.", "The resistivity times λ is 30.5 × 10⁻¹⁶ Ω m² along a, 36.2 along c and 52.7 along b, with a harmonic mean of 37.8."]}, "run_times": {"this_property": ["r²SCAN single point with band energies, 10 runs (18 atoms, 96 k-points): from 13 s (bands at 38 k-points) to 2.1 min (bands at 765 k-points) on 16 vCPUs, summing to 10 min.", "BoltzTraP2, band interpolation and Boltzmann transport, 5 runs (18 atoms, 10 bands): from 3 s (38 irreducible k-points) to 16 s (1,530 irreducible k-points) on 4 vCPUs, summing to 29 s.", "Together these used 2.7 vCPU-hours."]}}